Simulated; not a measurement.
{"material": "anatase TiO₂ with 1 Y for Ti and 1 P for Ti in 16 formula units, in the lowest arrangement found, stress-free", "wanted": "its permittivity, soft modes and gap, as a capacitor's dielectric", "series": ["anatase TiO₂ with 1 M for Ti and 1 P for Ti in 16 formula units, in the lowest arrangement found, stress-free: M changes", "anatase TiO₂ with 1 Y for Ti in 16 formula units, made neutral, in the lowest arrangement found, stress-free: what makes it neutral changes", "anatase TiO₂ with 1 Y for Ti and 1 M for Ti in 16 formula units, in the lowest arrangement found, stress-free: M changes", "anatase TiO₂ with n times 1 Y for Ti and 1 P for Ti, in the lowest arrangement found, stress-free: the share changes"], "method": "Plane-wave PAW DFT in VASP 6.6.1 (a patched build, r10), at 0 K and without spin, in a neutral periodic cell, Ti₁₄YPO₃₂. It has a cutoff of 600 eV, mostly the GW potentials, a correction for Pulay stress, and 4 k-points, moved a quarter of a step off Γ. The learned potential PET-MAD relaxed all 5 distinct arrangements of the added and missing atoms. It then searched for distortions from 184 shaken starts, and PBEsol relaxed its lowest 2 minima and went on from the lowest. The arrangements had two searches, of which the second and longer favoured symmetric ones, and replaced the first only if PBEsol put it 3 meV per formula unit lower. As the cell repeats, its added Y and P atoms form endless rows of sites under 4 Å apart. Each functional relaxed the atoms and the lattice itself, and went on downhill wherever a vibration at Γ was unstable, alone or with a strain, whose stiffness was taken from the learned potential. So only distortions with this cell's period were tried. Force constants are by central differences: along all 141 directions in PBEsol, and along the soft and polar ones (26 in r²SCAN+rVV10 and 29 in the LDA) in the others, with PBEsol's between the rest. Optical permittivities and Born charges are by perturbation theory, which VASP doesn't have for meta-GGAs. So each permittivity that is labelled r²SCAN+rVV10 has that functional's structure and forces, but PBEsol's optical part and Born charges on that structure. For fields of 1 MV/cm, the atoms are relaxed at fixed strain under the field's forces on their zero-field Born charges, with the symmetry that the field leaves. Gaps are on a finer mesh through Γ. A hybrid's is for the r²SCAN+rVV10 structure, as PBEsol's gap there plus the hybrid's change from it on a coarse mesh. The dielectric-dependent hybrid is PBE0 with its share of exact exchange set to 1 over PBEsol's mean optical permittivity there.", "definitions": "Permittivities are relative and at fixed strain, for one domain with classical ions at 0 K, and have no part from moving walls, hopping defects or carriers. a, b and c are the conventional axes of the ideal anatase structure, as this cell deforms them. Where it shears them, values along a, b and c are along the three perpendicular directions that lie nearest to them. A mean is a third of the trace. A numerical range is for every force constant being 0.1 eV/Å² stiffer or softer, and a permittivity is given as over a value where a direction that carries a dipole is too flat to resolve. The permittivity between two fields is the change in electric displacement over the change in field, each applied to the relaxed cell. An axis's soft mode is the lowest transverse vibration that gives at least a tenth of the ions' permittivity along it, or else the one that gives most. Where several give about a tenth, a slight change in the forces can change which that is. A negative frequency is an imaginary one. A polar distortion is one that allows a polarisation which the ions on their ideal sites wouldn't, and may be only a dopant's off-centring. Shifts are from the nearest ideal sites, less the anions' mean shift. Their polarisation has no part from the electrons, and includes that of the atoms that move around a dopant or vacancy, which isn't ferroelectricity. Space groups hold within 0.012 Å, and coordinations are Hoppe's effective ones. A cell's framework is the bonds of the cations on Ti's sites, up to 1.3 times each one's mean length. The cell counts as its phase while it keeps most of the ideal framework's bonds, gains few others, and keeps roughly its shape, so it may be tilted, distorted, or rebuilt around a dopant.", "known_errors": ["Against measurements, where the first method is judged by marks that were set beforehand. In these checks alone, a cell with any polar distortion counts as having a 1/ε of 0, since none of the measured crystals is ferroelectric.", "1/ε of rutile, anatase, SnO₂ and GeO₂ at room temperature, in r²SCAN+rVV10, PBEsol and the LDA: 7 values are off by a mean 27%, 31% and 21%, or with signs −23%, −31% and −19% (mark 20%). That misses.", "1/ε of rutile, titanates and BaZrO₃ under 50 K, in r²SCAN+rVV10, PBEsol and the LDA: 6 values are off by a mean 32%, 49% and 31%, or with signs −27%, −49% and −2.7% (mark 20%). That misses.", "1/ε between undoped oxides or their axes, in r²SCAN+rVV10, PBEsol and the LDA: 20 changes are off by 23%, 24% and 26% of their mean size (mark 50%); the sign is right in 20, 20 and 20 of 20 (mark 80%). That passes. Scored again afterwards, with each polar cell's own permittivity: 20 changes are off by 24%, 26% and 26% of their mean size; the sign is right in 20, 19 and 20 of 20.", "1/ε with doping or alloying, in rutile, perovskites and MgO, where Al in rutile has only a sign, in r²SCAN+rVV10, PBEsol and the LDA: 7 changes are off by 132%, 122% and 136% of their mean size (mark 50%); the sign is right in 8, 5 and 7 of 10 (mark 80%). That misses. Scored again afterwards, with each polar cell's own permittivity: 7 changes are off by 62%, 72% and 63% of their mean size; the sign is right in 8, 6 and 7 of 10.", "SrTiO₃'s permittivity between ±1 MV/cm at room temperature, from a fit that is probably extrapolated, and which of two directions in rutile a field lowers more, in r²SCAN+rVV10, PBEsol and the LDA: 1 value is off by 39%, 54% and 17%, or with signs 39%, 54% and 17% (mark 30%); the sign is right in 1, 1 and 1 of 1 (mark 100%). That misses.", "Undoped oxides' soft modes at room temperature, in r²SCAN+rVV10, PBEsol and the LDA: 11 values are off by a mean 17%, 27% and 15%, or with signs −14%, −27% and −9% (mark 15%). That misses.", "Undoped oxides' lattice constants at room temperature, in r²SCAN+rVV10, PBEsol and the LDA: 12 values are off by a mean 0.2%, 0.3% and 1.2%, or with signs −0.2%, −0.3% and −1.2% (mark 0.5%). That passes.", "Undoped oxides' optical permittivity, which for the first method is PBEsol's on its structure, in r²SCAN+rVV10, PBEsol and the LDA: 7 values are off by a mean 15%, 16% and 15%, or with signs 15%, 16% and 15% (mark 10%). That misses.", "Undoped oxides' gaps, mostly optical ones, in HSE06, the dielectric-dependent hybrid, r²SCAN+rVV10, PBEsol and the LDA: 18 values are off by a mean 8%, 6%, 29%, 42% and 40%, or with signs −2.6%, 3.0%, −29%, −42% and −40% (mark 10%); 11 changes are off by 38%, 20%, 38%, 48% and 43% of their mean size (mark 50%); the sign is right in 10, 11, 10, 9 and 10 of 11 (mark 80%). That passes.", "A ferroelectric cell's permittivity is that of one frozen domain. So a dopant or strain that makes it more polar can lower it here, and yet raise it at room temperature, by bringing the Curie point nearer. No such permittivity has a check against measurements.", "A finer k-mesh moved a soft mode's force constant by up to 0.1 eV/Å² in rutile, anatase and SrTiO₃, which is about 3% of a permittivity of 100, and 30% of one of 1,000. Equivalent axes can differ by as much. Four cases were repeated whole on finer meshes, which moved their gaps by under 1%.", "In the first 63 repeats in Quantum ESPRESSO, with other potentials, PBEsol's 1/ε differed by a median 3%. Soft crystals differed more: KTaO₃'s permittivity was about 330 here and 2,500 there, and BaO's 109 and 75.", "A doped cell is one arrangement, and not an average over them. So the arrangement, and the cell's shape, can decide the sign of a change, and of a trend with the share.", "The learned potential slightly favours polar forms. Of the first 135 cells that were searched again from another seed, two ended lower, by 1 and 4 meV per formula unit. "], "doubts": ["Some of these results are doubtful; see the notes after them."], "static_permittivity_along_a_b_c": {"PBEsol": [88.3, 55.4, 24.8], "LDA": [59.1, 48.8, 23.0]}, "mean_static_permittivity": {"PBEsol": 56.2, "LDA": 43.6}, "principal_static_permittivities": {"PBEsol": [24.2, 56.0, 88.3], "LDA": [22.5, 49.3, 59.1]}, "optical_permittivity_along_a_b_c": {"PBEsol": [6.51, 5.88, 5.54], "LDA": [6.57, 6.01, 5.59]}, "along a (the most polarisable axis in PBEsol)": {"static_permittivity's_numerical_range": {"PBEsol": [79.3, 103], "LDA": [55.8, 64.8]}, "permittivity_between_fields_of_±1_MV_per_cm": {"PBEsol": 61.5, "LDA": 53.6}, "polarisation_gained_in_each_field_uC_per_cm2": {"PBEsol": [5.36, 5.36], "LDA": [4.66, 4.66]}, "energy_stored_in_each_field_J_per_cm3": {"PBEsol": [2.37, 2.37], "LDA": [2.22, 2.22]}}, "soft_mode_along_a_b_c_per_cm": {"PBEsol": [47, 112, 279], "LDA": [47, 248, 297]}, "its_share_of_the_ions'_permittivity": {"PBEsol": [0.4, 0.13, 0.12], "LDA": [0.18, 0.12, 0.1]}, "the_cell's_lowest_and_highest_optical_vibration_per_cm": {"PBEsol": [47, 982]}, "gap_eV": {"PBEsol": 2.13, "LDA": 2.1, "HSE06": 3.65, "dielectric-dependent hybrid": 3.62}, "dielectric-dependent_hybrid's_share_of_exact_exchange": 0.167, "space_group": {"r²SCAN+rVV10": "Pm, with a polar distortion", "PBEsol": "Pm, with a polar distortion", "LDA": "Pm, with a polar distortion"}, "a_b_c_A": {"PBEsol": [3.703, 3.855, 9.804], "LDA": [3.68, 3.814, 9.706]}, "angles_deg": {"PBEsol": [89.9, 90.0, 90.0], "LDA": [89.9, 90.0, 90.0]}, "volume_per_formula_unit_A3": {"PBEsol": 34.98, "LDA": 34.05}, "mean_polar_shift_of_Ti_along_a_b_c_A": {"PBEsol": [0.0, 0.005, 0.0], "LDA": [0.0, 0.003, -0.004]}, "polarisation_of_the_ions'_shifts_by_formal_charges_uC_per_cm2": {"PBEsol": 5.8, "LDA": 6.3}, "changes": {"from": "anatase TiO₂, stress-free", "1000 over the mean static permittivity": {"PBEsol": -1.5, "LDA": 0.5, "methods_agree_on_the_sign": "no"}, "the permittivity between fields of ±1 MV/cm along the most polarisable axis": {"PBEsol": -1.1, "LDA": 0.5, "methods_agree_on_the_sign": "too close to tell"}, "the gap, in eV": {"PBEsol": -0.01, "LDA": -0.01, "HSE06": -0.04, "dielectric-dependent hybrid": 0.12, "methods_agree_on_the_sign": "no"}}, "notes_on_the_results": {"doubts": ["In r²SCAN+rVV10, PBEsol and the LDA the cell is polar, so its permittivity may be a frozen ferroelectric's, and far from that at room temperature."]}, "run_times": ["a search with the learned potential PET-MAD (48 atoms): 401 s on 16 vCPUs (AMD EPYC).", "a search with the learned potential PET-MAD (48 atoms): 366 s on 32 vCPUs (Intel Xeon).", "PBEsol relaxation in VASP, 3 runs (48 atoms): 321 to 675 s each on 32 vCPUs (AMD EPYC).", "PBEsol forces on displaced atoms in VASP, 7 runs (48 atoms): 1,197 to 2,639 s each on 32 vCPUs (AMD EPYC, Intel Xeon).", "r²SCAN+rVV10 relaxation in VASP, 2 runs (48 atoms): 1,063 to 3,161 s each on 32 vCPUs (AMD EPYC).", "PBEsol permittivity and Born charges by perturbation theory in VASP, 2 runs (48 atoms): 1,364 to 2,837 s each on 32 vCPUs (AMD EPYC, Intel Xeon).", "r²SCAN+rVV10 forces on displaced atoms in VASP, 7 runs (48 atoms): 767 to 2,051 s each on 32 vCPUs (AMD EPYC, Intel Xeon).", "r²SCAN+rVV10 relaxation under constant forces in VASP, 2 runs (48 atoms): 823 to 1,505 s each on 32 vCPUs (AMD EPYC).", "r²SCAN+rVV10 levels on a fine mesh in VASP (48 atoms): 1,682 s on 32 vCPUs (AMD EPYC).", "PBEsol relaxation under constant forces in VASP (48 atoms): 984 s on 32 vCPUs (AMD EPYC).", "PBEsol levels on a fine mesh in VASP, 2 runs (48 atoms): 836 to 1,310 s each on 32 vCPUs (AMD EPYC, Intel Xeon).", "LDA relaxation in VASP (48 atoms): 384 s on 32 vCPUs (AMD EPYC).", "LDA forces on displaced atoms in VASP, 8 runs (48 atoms): 176 to 1,877 s each on 32 vCPUs (AMD EPYC).", "LDA permittivity and Born charges by perturbation theory in VASP (48 atoms): 2,225 s on 32 vCPUs (Intel Xeon).", "LDA relaxation under constant forces in VASP (48 atoms): 432 s on 32 vCPUs (AMD EPYC).", "LDA levels on a fine mesh in VASP (48 atoms): 1,065 s on 32 vCPUs (AMD EPYC).", "HSE06 single point in VASP (48 atoms): 1,915 s on 32 vCPUs (AMD EPYC).", "dielectric-dependent hybrid single point in VASP (48 atoms): 1,315 s on 32 vCPUs (AMD EPYC)."]}